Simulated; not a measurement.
{"formula": "C2H3KS3", "space_group": "P2_1/c", "property": "electric field gradients and quadrupole couplings", "method": {"name": "r²SCAN+rVV10", "program": "dft", "known_error": "In our tests on 74 crystals, 83 quadrupole couplings of various elements lay typically 10% from the measured ones, and within 25% four times in five, though small ones can be far off."}, "notes": ["The gradients are for atoms at rest. Vzz is the tensor's principal value of largest size. A coupling is the size of eQVzz/h, for the isotope's tabulated quadrupole moment Q (Stone, IAEA, INDC(NDS)-0833, 2021). A site's number counts its element's sites in the structure's order.", "Our tests had no ²H. Where water or a CH₃, NH₃ or NH₄ group turns, a measured coupling is an average, and can be far smaller.", "The remaining notes are on the crystal's structure and ground state.", "The gap in r²SCAN+rVV10 is typically 20 to 30% too narrow, by our tests."], "caution": "Some of these results are doubtful; see the notes after them.", "structure": {"cell": {"a": 7.552, "b": 6.519, "c": 12.718, "beta": 91.39}, "sites": [["K", "4e", 0.0022, 0.1793, 0.1181], ["C", "4e", 0.2067, 0.1964, 0.3835], ["C", "4e", 0.4541, 0.5388, 0.1656], ["H", "4e", 0.3879, 0.0315, 0.7319], ["H", "4e", 0.4165, 0.0383, 0.5923], ["H", "4e", 0.4216, 0.7014, 0.1603], ["S", "4e", 0.0189, 0.679, 0.1285], ["S", "4e", 0.3122, 0.0096, 0.3078], ["S", "4e", 0.3205, 0.1297, 0.9548]], "relaxed_in": "r²SCAN+rVV10", "starting_structure": "a measured one from the Crystallography Open Database"}, "values": {"sites": {"K": {"Vzz_1e21_V_per_m2": 0.92, "asymmetry": 0.2, "Vzz_axis": "at 59° to its shortest bond (to S)", "isotope": "39K", "quadrupole_coupling_size_MHz": 1.34, "highest_NQR_line_MHz": 0.675}, "C1": {"Vzz_1e21_V_per_m2": 2.88, "asymmetry": 0.55}, "C2": {"Vzz_1e21_V_per_m2": 2.81, "asymmetry": 0.1}, "H1": {"Vzz_1e21_V_per_m2": 2.76, "asymmetry": 0.04, "isotope": "2H", "quadrupole_coupling_size_MHz": 0.191, "highest_NQR_line_MHz": 0.145}, "H2": {"Vzz_1e21_V_per_m2": 2.74, "asymmetry": 0.04, "isotope": "2H", "quadrupole_coupling_size_MHz": 0.189, "highest_NQR_line_MHz": 0.144}, "H3": {"Vzz_1e21_V_per_m2": 2.77, "asymmetry": 0.05, "isotope": "2H", "quadrupole_coupling_size_MHz": 0.191, "highest_NQR_line_MHz": 0.146}, "S1": {"Vzz_1e21_V_per_m2": 19.2, "asymmetry": 0.71, "isotope": "33S", "quadrupole_coupling_size_MHz": 32.2, "highest_NQR_line_MHz": 17.4}, "S2": {"Vzz_1e21_V_per_m2": 18.4, "asymmetry": 0.96, "isotope": "33S", "quadrupole_coupling_size_MHz": 30.8, "highest_NQR_line_MHz": 17.6}, "S3": {"Vzz_1e21_V_per_m2": -19.2, "asymmetry": 0.81, "isotope": "33S", "quadrupole_coupling_size_MHz": 32.2, "highest_NQR_line_MHz": 17.8}}}, "ground_state": {"method": "r²SCAN+rVV10", "program": "dft", "energy_above_hull_meV_per_atom": 99, "magnetic_order": "none"}, "notes_on_the_results": {"notes": ["Where the asymmetry is near 1, Vzz's sign and axis say little."]}, "run_times": {"this_property": ["r²SCAN+rVV10 single point with electric field gradients (36 atoms, 64 k-points): 18 s on 16 vCPUs (AMD EPYC)."]}}